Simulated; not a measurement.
{"formula": "Rh6Zn5Si", "space_group": "Immm", "property": "relaxed structure and formation energy", "method": {"name": "r²SCAN", "program": "dft", "known_error": "On alloys and other crystals with few anions or none in our tests, it missed measured formation enthalpies by 0.05 eV per atom and volumes by 1.5% on average. Its competing phases and elements may have used any of our builds. Put on one zero, their energies agreed within 0.13 meV per atom in nine of ten, but about one magnetic run in fifty ended in another state."}, "notes": ["A learned potential took the relaxation's first steps, and DFT finished it. No distortion of lower symmetry was looked for, except any that an order of spins or orbitals brings, so the crystal may be unstable against one.", "The hull is built from a list of measured and predicted phases of these elements, in the same method. Most of those were relaxed by a learned potential and then loosely by DFT, which in a few left the potential's cell as it was.", "In our tests the cohesive energies of 22 transition metals missed by 0.4 eV per atom on average, and a compound carries its elements' errors in proportion.", "The states at the Fermi level are averaged over about 0.1 eV.", "A label such as Rh1 counts that element's sites, in the structure's order.", "The formation energy is relative to fcc Rh, hcp Zn and diamond Si.", "Our list of phases has no other structure of this formula, so none was compared."], "structure": {"cell": {"a": 4.191, "b": 5.974, "c": 12.57}, "sites": [["Rh", "4g", 0, 0.2652, 0], ["Rh", "8l", 0, 0.2418, 0.3397], ["Zn", "2b", 0, 0.5, 0.5], ["Zn", "4i", 0, 0, 0.1657], ["Zn", "4j", 0.5, 0, 0.3244], ["Si", "2c", 0.5, 0.5, 0]], "relaxed_in": "r²SCAN", "before_relaxation": {"source": "a guess, made by putting other elements into another crystal's structure, and relaxing or resizing it with learned potentials", "space_group": "Immm", "cell": {"a": 4.197, "b": 5.986, "c": 12.555}, "sites": [["Rh", "4g", 0, 0.2656, 0], ["Rh", "8l", 0, 0.2415, 0.3404], ["Zn", "2b", 0, 0.5, 0.5], ["Zn", "4i", 0, 0, 0.1659], ["Zn", "4j", 0.5, 0, 0.3249], ["Si", "2c", 0.5, 0.5, 0]]}}, "values": {"formation_energy_eV_per_atom": -0.594, "energy_above_hull_meV_per_atom": 0, "cohesive_energy_eV_per_atom": 4.32, "band_gap_eV": 0.0, "states_at_fermi_level_per_eV_per_atom": 0.34, "unenhanced_sommerfeld_coefficient_mJ_per_K2_per_mol_of_atoms": 0.79, "density_g_per_cm3": 10.26, "volume_Å3_per_atom": 13.11, "magnetic_order": "none", "dimensions_of_bonding": 3, "is_polar": false, "nearest_neighbours_Å": {"Rh–Si": 2.48, "Rh–Zn": 2.54}, "neighbours": {"Rh1": "2 Si at 2.52 Å, 6 Zn (4 at 2.62 and 2 at 2.63 Å) and 5 Rh (1 at 2.81 and 4 at 2.91 Å)", "Rh2": "1 Si at 2.48 Å, 7 Zn at 2.54 to 2.62 Å and 6 Rh (1 at 2.89, 2 at 2.91 and 3 at 3.08 Å)", "Zn1": "8 Rh (4 at 2.54 and 4 at 2.63 Å) and 4 Zn at 2.95 Å", "Zn2": "8 Rh (4 at 2.60 and 4 at 2.62 Å) and 6 Zn (2 at 2.89, 2 at 2.95 and 2 at 2.99 Å)", "Zn3": "8 Rh (4 at 2.55, 2 at 2.57 and 2 at 2.62 Å) and 4 Zn (2 at 2.89 and 2 at 2.99 Å)", "Si": "8 Rh (4 at 2.48 and 4 at 2.52 Å) [cube]"}, "shortest_distances_of_other_pairs_Å": {"Zn–Si": 2.99}, "lowest_mixture_of_other_formulas": [{"formula": "Rh4Zn3Si", "space_group": "R-3m", "share_of_atoms": 0.667, "formation_energy_eV_per_atom": -0.657, "structure_is_by_analogy": true}, {"formula": "RhZn", "space_group": "Pm-3m", "share_of_atoms": 0.333, "formation_energy_eV_per_atom": -0.436, "structure_is_from": "the Materials Project"}], "energy_above_that_mixture_meV_per_atom": -11}, "notes_on_the_results": {"notes": ["The relaxed crystal is itself among the listed phases, one built by analogy with a form of Ni₆Zn₅Si.", "No lower state came from starting with parallel spins."]}, "run_times": {"relaxation_and_ground_state": ["The learned potential PET-MAD, first guess at the structure, which DFT may not use (12 atoms): 15 s on 4 vCPUs (AMD EPYC).", "r²SCAN single point, 5 runs (12 atoms): from 12 s (192 k-points, light settings) to 29 s (540 k-points) on 4 vCPUs (AMD EPYC), summing to 95 s.", "r²SCAN relaxation (12 atoms, 243 k-points, 5 steps): 9 s on 16 vCPUs (AMD EPYC).", "r²SCAN single point with band energies (12 atoms, 320 k-points, bands at 235 k-points): 14 s on 16 vCPUs (AMD EPYC).", "Together these used 13 vCPU-minutes."]}}